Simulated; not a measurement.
{"formula": "Sc(TeO3)F", "space_group": "Pnna", "property": "band gap under pressure", "method": {"name": "r²SCAN, from cells of slightly less and more volume with the shape and atoms relaxed, at 0 K", "program": "dft", "known_error": "In our tests of r²SCAN on nine mostly stiff crystals without moments, the gap's dE/d ln V was on average 1.0 eV from the measured one and its dE/dP 7 meV per GPa, though a soft crystal's error per GPa can be many times that."}, "notes": ["The slopes leave out spin–orbit coupling, which can change them.", "The remaining notes are on the crystal's structure and ground state.", "The gap in r²SCAN is typically 20 to 30% too narrow, by our tests."], "caution": "Some of these results are doubtful; see the notes after them.", "values": {"gap_slope_with_pressure_meV_per_GPa": -87.3, "gap_slope_with_log_volume_eV": 4.78, "least_direct_gap_slope_with_log_volume_eV": 3.33, "hydrostatic_bulk_modulus_GPa": 54.8}, "structure": {"cell": {"a": 5.796, "b": 22.125, "c": 5.538}, "sites": [["Sc", "4c", 0.25, 0, 0.1776], ["Sc", "4d", 0.072, 0.25, 0.25], ["Te", "8e", 0.2067, 0.6076, 0.8046], ["O", "8e", 0.0455, 0.1606, 0.3508], ["O", "8e", 0.0561, 0.5505, 0.5948], ["O", "8e", 0.1367, 0.5608, 0.0749], ["F", "8e", 0.1849, 0.7315, 0.5019]], "relaxed_in": "r²SCAN", "starting_structure": "a measured one from the Crystallography Open Database"}, "ground_state": {"method": "r²SCAN", "program": "dft", "energy_above_hull_meV_per_atom": 0, "band_gap_eV": 3.74, "band_gap_with_spin_orbit_eV": 3.72, "magnetic_order": "none"}, "notes_on_the_results": {"notes": ["With 2% less and more volume (steps of 0.02 in ln V), and the shape and atoms relaxed, the pressure changes by +1.11 and −1.08 GPa, which is a bulk modulus of 54.8 GPa. Each 1% of volume changes a by 0.54%, b by 0.27% and c by 0.19%.", "The r²SCAN gap changes by −98 meV when squeezed and by +93 meV when stretched, so dE/d ln V is 4.78 eV and dE/dP is −87.3 meV per GPa.", "The least direct gap changes by −67 meV when squeezed and by +66 meV when stretched, so its dE/d ln V is 3.33 eV and its dE/dP is −60.7 meV per GPa.", "Its elastic constants didn't settle whether the structure is mechanically stable, and these results are for it with its symmetry kept."]}, "run_times": {"this_property": ["r²SCAN relaxation in a fixed cell, 6 runs (48 atoms, 60 k-points): from 33 s (3 steps) to 83 s (7 steps) on 16 vCPUs (AMD EPYC), summing to 5.8 min.", "r²SCAN single point with band energies, 3 runs (48 atoms, 18 k-points): from 17 s (bands at 25 k-points) to 29 s (bands at 31 k-points) on 16 vCPUs (AMD EPYC), summing to 68 s.", "Together these used 1.8 vCPU-hours."]}}